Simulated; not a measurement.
{"material": "amorphous Zr₅₄Ta₂₁Y₁₄Si₁₁", "family": "amorphous metals", "design": {"base": "Zr", "second": "Ta", "second_percent": 21, "third": "Si", "third_percent": 11, "fourth": "Y", "fourth_percent": 14}, "nominal_atomic_percent": {"Si": 11.0, "Ta": 21.0, "Y": 14.0, "Zr": 54.0}, "method": "One cell of this glass, which learned potentials quenched from the melt and DFT then relaxed. One cell's values scatter about the glass's. So fast a quench leaves more disorder than a real glass has, and the composition may really crystallise or unmix. VASP then calculated the cells in r²SCAN at one k-point, without spin. A cell counts as relaxed if no force is over 0.15 eV/Å. For the moduli, our DFT code relaxed the atoms of this cell further, to a tolerance of 0.01 eV/Å, in r²SCAN at one k-point, at VASP's volume and with spin treated as in VASP. No atom moved by more than 0.07 Å. Our DFT code then relaxed the atoms again under each of six strains, at ±1%. A cell gives no moduli if an atom then moves by over 0.15 Å. One k-point is coarse for a metal, so a finer mesh could move the moduli either way. The moduli are Voigt's averages, an upper bound. Neighbours are counted within the mean of their solid-angle shells, and their means are over the atoms. The mean bond length averages each kind of bond's median. The formation energy is from the elements' crystals and molecules, whose runs had their own cutoff and k-meshes, with no correction.", "check_against_measurements": {"summary": "Against measurements on amorphous metals, this method's mean error, and its root-mean-square error in a change, were: density 3% high and 9% (31 cases); Young's modulus 9% low and 17% (58 cases, and 2 with no value). Over amorphous materials of all sorts, they were 1% high and 2% for 50 bond lengths, and 1% high and 13% for 53 coordination numbers. No formation energy or thermal conductivity was compared. Magnetisations were compared almost only for alloys rich in Fe, Co and Ni. The spins start parallel, so a dilute alloy can keep a moment here and really be no ferromagnet, as Co₄₅Y₅₅ did, with 0.12 T. Moduli for which DFT relaxed the atoms under strain, as here, weren't compared with measurements. In those that were, a learned potential proposed how the atoms shift, which relaxes them less fully, and so gives stiffer values. So this record's method is probably further below measured moduli, on average, than that comparison shows.", "properties": {"density": {"bar": "missed, with an error in a change of 9%, against a bar of 5.5% and 80% for predicting no change", "least_change_taken_as_resolved": "10%"}, "Young's modulus": {"bar": "unchecked", "least_change_taken_as_resolved": "22%"}}}, "atoms_in_the_cell": {"Si": 11, "Ta": 22, "Y": 14, "Zr": 55}, "density_g_per_cm3": 7.692, "youngs_modulus_gpa": 70.433, "mean_coordination": 12.098, "mean_bond_length_angstrom": 3.173, "formation_energy_ev_per_atom": -0.015, "bulk_modulus_gpa": 91.732, "shear_modulus_gpa": 25.667, "failures": [], "structure_from_the_learned_potential": {"cubic_cell_side_angstrom": 13.185, "positions_angstrom": {"Si": [[3.531, 9.85, 11.272], [6.207, 10.41, 3.07], [8.423, 6.974, 6.431], [7.55, 2.861, 4.142], [11.764, 11.958, 12.312], [1.861, 11.352, 1.353], [1.861, 1.137, 7.628], [0.71, 6.052, 12.325], [6.889, 4.459, 0.772], [13.035, 8.155, 0.465], [11.697, 5.771, 9.001]], "Ta": [[7.995, 8.925, 10.799], [9.143, 10.577, 2.409], [10.32, 12.945, 1.017], [2.837, 12.624, 12.303], [10.402, 0.363, 5.819], [2.577, 3.728, 7.421], [0.361, 5.209, 6.895], [5.376, 9.739, 5.542], [2.479, 7.545, 10.607], [11.138, 2.6, 0.694], [9.121, 3.674, 2.125], [4.079, 5.428, 9.662], [3.291, 2.307, 0.09], [12.785, 7.842, 7.632], [3.097, 5.081, 12.138], [11.065, 11.567, 4.187], [0.896, 12.477, 3.538], [5.927, 11.736, 7.368], [6.048, 10.826, 11.271], [7.485, 9.22, 7.173], [9.795, 6.607, 11.083], [2.586, 0.815, 5.018]], "Y": [[5.495, 7.283, 12.118], [5.634, 13.055, 4.438], [0.582, 13.097, 10.124], [7.167, 6.373, 9.17], [12.537, 2.655, 8.358], [4.737, 3.078, 4.863], [3.111, 2.301, 10.216], [7.071, 1.007, 9.817], [2.655, 5.456, 4.554], [11.498, 10.632, 9.868], [9.326, 3.698, 9.05], [10.482, 9.271, 12.822], [8.453, 6.834, 1.002], [5.478, 6.672, 6.229]], "Zr": [[4.905, 9.149, 8.862], [7.143, 9.52, 0.574], [5.669, 3.684, 11.697], [1.676, 2.654, 2.595], [8.268, 1.614, 13.112], [10.144, 0.35, 8.625], [1.364, 8.909, 2.698], [3.384, 10.924, 3.755], [5.952, 2.232, 1.888], [7.715, 4.375, 6.355], [10.708, 10.857, 7.07], [10.203, 2.998, 5.351], [8.169, 11.217, 9.039], [7.075, 12.38, 1.333], [1.551, 9.89, 8.935], [10.768, 5.646, 6.505], [2.665, 7.975, 0.218], [3.933, 12.136, 9.64], [0.444, 2.724, 5.39], [1.147, 5.076, 9.752], [3.485, 0.256, 2.008], [13.065, 12.88, 6.456], [8.872, 0.659, 3.338], [8.132, 11.284, 5.171], [2.966, 11.633, 6.762], [8.804, 11.923, 11.877], [4.181, 4.883, 1.485], [2.575, 6.934, 7.763], [7.626, 8.306, 4.042], [0.663, 3.359, 12.872], [9.94, 8.025, 8.62], [5.353, 0.461, 12.375], [10.862, 1.234, 11.45], [0.853, 10.35, 12.134], [4.594, 1.136, 7.358], [10.306, 8.732, 5.421], [0.197, 10.064, 5.466], [6.516, 5.308, 3.329], [1.061, 5.905, 1.836], [12.326, 10.883, 1.736], [11.212, 8.16, 2.637], [11.359, 5.834, 0.492], [0.404, 0.355, 0.501], [12.628, 7.735, 10.736], [5.524, 3.778, 8.133], [4.662, 8.036, 2.868], [4.416, 10.587, 0.74], [13.019, 6.994, 4.763], [7.698, 1.166, 6.558], [8.945, 4.243, 12.241], [9.394, 5.845, 3.982], [11.997, 4.351, 3.183], [2.582, 8.609, 5.511], [11.939, 1.198, 3.26], [11.722, 4.271, 11.232]]}}, "structure_relaxed_by_dft": {"cubic_cell_side_angstrom": 13.157, "positions_angstrom": {"Si": [[3.581, 9.747, 11.296], [6.046, 10.327, 3.028], [8.401, 6.908, 6.418], [7.441, 2.552, 4.178], [11.739, 11.904, 12.284], [1.797, 11.44, 1.516], [1.96, 1.09, 7.686], [0.731, 5.972, 12.206], [7.013, 4.268, 0.726], [13.064, 8.168, 0.462], [11.737, 5.838, 8.901]], "Ta": [[7.889, 8.98, 10.677], [9.18, 10.524, 2.35], [10.214, 12.958, 0.994], [2.689, 12.923, 12.465], [10.861, 0.441, 5.844], [2.56, 3.705, 7.313], [0.361, 5.135, 6.695], [5.288, 9.585, 5.497], [2.492, 7.535, 10.523], [11.184, 2.749, 0.675], [9.116, 3.608, 2.199], [3.998, 5.379, 9.549], [3.275, 2.522, 0.242], [12.758, 8.008, 7.587], [3.161, 5.09, 12.059], [10.898, 11.526, 4.172], [0.756, 12.744, 3.768], [5.808, 11.643, 7.288], [6.046, 10.885, 11.282], [7.468, 9.201, 7.14], [9.714, 6.674, 11.112], [2.747, 0.707, 5.063]], "Y": [[5.498, 7.281, 11.984], [5.702, 13.05, 4.4], [0.547, 0.001, 10.271], [7.142, 6.338, 9.131], [12.606, 2.623, 8.324], [4.665, 3.1, 4.764], [3.128, 2.362, 10.213], [7.158, 1.226, 9.828], [2.607, 5.512, 4.455], [11.469, 10.595, 9.807], [9.376, 3.814, 8.88], [10.466, 9.217, 12.793], [8.334, 6.802, 0.956], [5.454, 6.583, 6.179]], "Zr": [[4.898, 9.132, 8.854], [7.06, 9.516, 0.505], [5.741, 3.733, 11.607], [1.538, 2.599, 2.681], [8.164, 1.599, 13.012], [10.287, 0.439, 8.582], [1.527, 8.81, 2.632], [3.26, 11.006, 3.882], [5.966, 2.139, 1.912], [7.667, 4.274, 6.241], [10.448, 10.864, 7.087], [10.079, 2.965, 5.35], [8.033, 11.39, 8.996], [7.059, 12.351, 1.358], [1.577, 9.871, 9.003], [10.812, 5.681, 6.413], [2.716, 7.878, 0.173], [3.815, 12.126, 9.795], [0.297, 2.292, 5.465], [1.15, 5.055, 9.617], [3.489, 0.338, 2.094], [0.043, 12.405, 6.933], [8.897, 0.499, 3.387], [8.002, 11.188, 5.086], [2.992, 11.557, 6.929], [8.821, 11.867, 11.846], [4.376, 4.97, 1.432], [2.513, 6.933, 7.656], [7.55, 8.277, 4.021], [0.677, 3.246, 12.721], [9.893, 7.951, 8.596], [5.243, 0.506, 12.381], [10.694, 1.232, 11.409], [0.962, 10.37, 12.224], [4.702, 1.161, 7.41], [10.162, 8.776, 5.443], [13.099, 9.986, 5.092], [6.708, 5.095, 3.301], [1.211, 5.689, 1.687], [12.259, 10.874, 1.768], [11.298, 8.248, 2.686], [11.389, 5.877, 0.502], [0.246, 0.366, 0.606], [12.64, 7.735, 10.689], [5.482, 3.817, 8.106], [4.672, 7.941, 2.747], [4.269, 10.632, 0.736], [13.055, 7.05, 4.752], [7.897, 0.966, 6.644], [9.085, 4.149, 12.151], [9.472, 5.969, 3.892], [12.051, 4.423, 3.33], [2.402, 8.698, 5.652], [11.759, 1.301, 3.13], [11.722, 4.281, 11.162]]}}, "run_times": ["tight r²SCAN relaxation in our DFT code, 6 runs (98 to 102 atoms): 35 to 88 s each on 16 vCPUs (AMD EPYC).", "r²SCAN relaxations in our DFT code at a strain of each sign, 27 runs (98 to 102 atoms): 76 to 233 s each on 16 vCPUs (AMD EPYC, Intel Xeon)."]}